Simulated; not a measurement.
{"formula": "C18H6Br2Cl6N", "space_group": "P-1", "property": "magnetic ground state among collinear orders", "method": {"name": "r²SCAN+rVV10", "program": "dft", "known_error": "On insulators without a U in our tests, it told rightly whether a magnet has a net moment or is an antiferromagnet in 124 of 135, missed measured ordered moments by 0.4 μB on average, and gave an order to 9 of 22 that really have none. Its competing phases and elements may have used any of our builds. Put on one zero, their energies agreed within 0.13 meV per atom in nine of ten, but about one magnetic run in fifty ended in another state."}, "notes": ["The moments are spins alone, and a site's is that within a sphere whose radius is about 0.4 of its atom's shortest bond.", "A label such as C2 counts that element's sites, in the structure's order."], "caution": "Some of these results are doubtful; see the notes after them.", "values": {"magnetic_order": "antiferromagnetic", "kind_of_order_is_decided_in_this_method": false, "net_moment_μB_per_formula_unit": 0.0, "site_moments_μB": {"C2": [0.03, -0.03], "C4": [0.04, -0.04], "C6": [0.03, -0.03], "C9": [0.25, -0.25], "C10": [0.04, -0.04], "C11": [0.04, -0.04], "C12": [0.03, -0.03], "C13": [0.03, -0.03], "C14": [0.04, -0.04], "N": [0.03, -0.03]}, "list_of_orders": [{"order": "spins opposed in none of the C9–C9 pairs at 7.37 Å, all at 8.00 Å, none at 8.42 Å and all at 8.51 Å", "energy_meV_per_magnetic_atom": -0.4}, {"order": "spins opposed in all of the C9–C9 pairs at 7.37 Å, all at 8.00 Å, none at 8.42 Å and none at 8.51 Å", "energy_meV_per_magnetic_atom": -0.3}, {"order": "the ground state's order (spins opposed in none of the C9–C9 pairs at 7.37 Å, all at 8.00 Å, all at 8.42 Å and all at 8.51 Å)", "energy_meV_per_magnetic_atom": -0.3}, {"order": "spins opposed in none of the C9–C9 pairs at 7.37 Å, all at 8.00 Å, none at 8.42 Å and none at 8.51 Å", "energy_meV_per_magnetic_atom": -0.2}, {"order": "parallel spins", "energy_meV_per_magnetic_atom": 0}]}, "structure": {"cell": {"a": 7.366, "b": 10.665, "c": 12.604, "alpha": 81.5, "beta": 87.44, "gamma": 86.31}, "sites": [["C", "2i", 0.0228, 0.3981, 0.3463], ["C", "2i", 0.0257, 0.4736, 0.6803], ["C", "2i", 0.1396, 0.2911, 0.9765], ["C", "2i", 0.162, 0.0807, 0.7363], ["C", "2i", 0.1605, 0.9931, 0.6658], ["C", "2i", 0.1772, 0.431, 0.7432], ["C", "2i", 0.1744, 0.2578, 0.0843], ["C", "2i", 0.2188, 0.6565, 0.7402], ["C", "2i", 0.2248, 0.2969, 0.7805], ["C", "2i", 0.2322, 0.2024, 0.7084], ["C", "2i", 0.235, 0.0238, 0.5629], ["C", "2i", 0.2624, 0.2602, 0.8943], ["C", "2i", 0.2751, 0.5303, 0.7706], ["C", "2i", 0.308, 0.2257, 0.6027], ["C", "2i", 0.3101, 0.1397, 0.5306], ["C", "2i", 0.3367, 0.1905, 0.1123], ["C", "2i", 0.4249, 0.1922, 0.9283], ["C", "2i", 0.4641, 0.1572, 0.0355], ["H", "2i", 0.0751, 0.2801, 0.1454], ["H", "2i", 0.0965, 0.9038, 0.6882], ["H", "2i", 0.1429, 0.3684, 0.3924], ["H", "2i", 0.2969, 0.7309, 0.7626], ["H", "2i", 0.3725, 0.1627, 0.4516], ["H", "2i", 0.4082, 0.8936, 0.9421], ["N", "2i", 0.071, 0.6922, 0.6839], ["Br", "2i", 0.1313, 0.6386, 0.3665], ["Br", "2i", 0.4976, 0.5019, 0.8424], ["Cl", "2i", 0.0562, 0.036, 0.8608], ["Cl", "2i", 0.074, 0.6388, 0.0543], ["Cl", "2i", 0.232, 0.9162, 0.4735], ["Cl", "2i", 0.378, 0.1443, 0.2465], ["Cl", "2i", 0.4167, 0.3639, 0.5585], ["Cl", "2i", 0.4091, 0.8439, 0.1651]], "relaxed_in": "r²SCAN+rVV10", "starting_structure": "a measured one from the Crystallography Open Database"}, "ground_state": {"method": "r²SCAN+rVV10", "program": "dft", "energy_above_hull_meV_per_atom": 283}, "notes_on_the_results": {"notes": ["By their coarse meshes of k-points, the list's energies can be several meV off.", "The magnetic order is undecided, since the lowest states are too close to rank with confidence. One of them has a net moment of 1.0 μB per formula unit, and the values are for another. Spins are parallel out to 7.37 Å, and opposed in all of the C9–C9 pairs at 8.00 Å and in all at 8.42 Å. The spins form alternating (001) layers, 5.5 to 7.0 Å apart. With its spins parallel, the net moment is 1.00 μB per formula unit, which counts the spin outside the spheres too. The spins lie 7.4 Å or more apart and hardly couple, so they would be paramagnetic at all but the lowest temperatures.", "This is the lowest state found from 17 collinear starts. The list's distances and energies, per magnetic atom, are from rougher runs with fewer k-points, on the structure relaxed from parallel spins. With the full k-points, and relaxed only where that promised a gain, this state lies 0.3 meV per magnetic atom below parallel spins. Relaxing this order promised next to no gain, so its structure is the one to which the parallel start relaxed. The order that is lowest in the list has no final run to set against this one, so the pattern of the opposed spins is in doubt. The gap depends on the order: in r²SCAN+rVV10 and on the same k-points, another state, with a net moment of 1.0 μB per formula unit, has a gap that is 0.09 eV narrower. The list leaves out further states, from −0.2 up. The atoms that count as magnetic here are 6% of the C.", "Where a spin is spread over several atoms, as here, the gap in r²SCAN+rVV10 was typically about half of HSE06's in our tests."]}}